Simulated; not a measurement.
{"formula": "TaPd2Zn", "space_group": "P4/mmm", "property": "plasma frequency and Fermi velocity", "method": {"name": "r²SCAN", "program": "The DFT code and BoltzTraP2 26.3.1", "known_error": "In our tests on 28 metals, its plasma frequencies missed the measured ones by 13% in the median and were mostly too high, most of all in the magnets Fe and FeSn, at 1.7 and 2.6 times the measured."}, "notes": ["BoltzTraP2 interpolated the bands from 765 irreducible k-points. The sums over the Fermi surface are at 300 K, without spin–orbit coupling. The plasma frequency is Drude's, unscreened. All electrons are taken to have one mean free path λ, which isn't calculated. Correlations that make electrons heavier are left out."], "structure": {"cell": {"a": 2.841, "c": 7.421}, "sites": [["Ta", "1a", 0, 0, 0], ["Pd", "2h", 0.5, 0.5, 0.2672], ["Zn", "1b", 0, 0, 0.5]], "relaxed_in": "r²SCAN", "starting_structure": "a calculated one from the Alexandria database"}, "values": {"plasma_frequency_eV": 5.92, "rms_fermi_velocity_1e5_m_per_s": 6.61, "resistivity_times_mean_free_path_1e-16_ohm_m2": 9.84, "lowest_plasma_frequency_eV": 5.76, "highest_plasma_frequency_eV": 6.0, "resistivity_times_mean_free_path_along_best_axis_1e-16_ohm_m2": 9.24, "resistivity_times_mean_free_path_along_worst_axis_1e-16_ohm_m2": 11.3}, "ground_state": {"method": "r²SCAN", "program": "dft", "energy_above_hull_meV_per_atom": 34, "magnetic_order": "none"}, "notes_on_the_results": {"notes": ["The plasma frequency is 6.00 eV in the ab plane and 5.76 along c, with a root mean square of 5.92. On their own k-mesh, these sums have 0.46 states per eV and atom at the Fermi level.", "The resistivity times λ is 9.24 × 10⁻¹⁶ Ω m² in the ab plane and 11.3 along c, with a harmonic mean of 9.84."]}, "run_times": {"this_property": ["r²SCAN single point with band energies, 5 runs (4 atoms, 726 k-points): from 9 s (bands at 126 k-points) to 20 s (bands at 320 k-points) on 4 vCPUs (AMD EPYC), summing to 72 s.", "BoltzTraP2, band interpolation and Boltzmann transport, 3 runs (4 atoms, 5 bands): from 7 s (315 irreducible k-points) to 12 s (765 irreducible k-points) on 4 vCPUs (AMD EPYC), summing to 28 s.", "Together these used 6.7 vCPU-minutes."]}}